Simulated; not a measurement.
{"formula": "CdC10N2H8I2", "space_group": "Cmmm", "property": "band gap", "method": {"name": "HSE06, without phonons or spin–orbit coupling, but for the values that name the coupling", "program": "dft", "known_error": "In our tests on 150 semiconductors to which it gave 1 to 4 eV, HSE06 missed the measured gap by 0.3 eV on average, and was up to about 1 eV too narrow in ionic ones."}, "notes": ["HSE06's band edges were sought on its k-mesh, at points where the ground state's bands lie at or near their edges, and where its own levels pointed to a narrower gap. So a place that symmetry doesn't fix is usually taken from those bands, and is only rough.", "The change that spin–orbit coupling makes to the gap is from HSE06 made self-consistent with it.", "In our tests on 16 gaps under 4 eV, HSE06 with the coupling was 0.2 eV narrower than measured on average, and it can be 1 eV narrower in an ionic crystal.", "Coordinates of k are in the reciprocal axes of the conventional cell."], "values": {"band_gap_eV": 2.54, "gap_type": "indirect", "valence_top_at": "zone-boundary point k = (0, 1, 0)", "conduction_bottom_at": "zone-boundary point k = (0, 1, 0.5)", "least_direct_gap_eV": 3.07, "least_direct_gap_at": "near k = (0.3, 0, 0.5)", "band_gap_with_spin_orbit_eV": 2.43, "least_direct_gap_with_spin_orbit_eV": 2.9}, "structure": {"cell": {"a": 11.78, "b": 13.044, "c": 4.134}, "sites": [["N", "4g", 0.1993, 0, 0], ["H", "8p", 0.0841, 0.3344, 0], ["H", "8p", 0.2077, 0.1576, 0], ["Cd", "2a", 0, 0, 0], ["C", "4g", 0.4373, 0, 0], ["C", "8p", 0.1249, 0.4087, 0], ["C", "8p", 0.2422, 0.4122, 0], ["I", "4j", 0, 0.1659, 0.5]], "relaxed_in": "r²SCAN+rVV10", "starting_structure": "a measured one from the Crystallography Open Database"}, "ground_state": {"method": "r²SCAN+rVV10", "program": "dft", "energy_above_hull_meV_per_atom": 194, "band_gap_eV": 1.88, "band_gap_with_spin_orbit_eV": 1.78, "magnetic_order": "none"}, "run_times": {"this_property": ["HSE06 single point with band energies, 2 runs (23 atoms, bands at 2 k-points): 12 s (12 k-points) and 23 s (32 k-points) on 16 vCPUs (AMD EPYC).", "HSE06+SOC single point with band energies (23 atoms, 12 k-points, bands at 2 k-points): 64 s on 16 vCPUs (AMD EPYC).", "Together these used 26 vCPU-minutes."]}}